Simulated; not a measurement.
{"formula": "CuAg2Zn4", "space_group": "C2/m", "property": "Bader charges", "method": {"name": "r²SCAN, with Bader's analysis of the density", "program": "our DFT code", "known_error": "In our tests on over 100 crystals, our DFT code's and VASP's mean charges of an element differed by 0.01 e in the median, and by about 0.3 e at most, in perchlorates, where our DFT code's match a calculation with all the electrons."}, "notes": ["A Bader charge is not an oxidation state: in a salt it's usually smaller, and in an alloy it also counts how the atoms share the space.", "Our own script averages the atoms' charges, and gives any maximum of the density on a bond between two like atoms of a non-metal or metalloid to those atoms.", "Electrons between the atoms, as in an electride, count as an atom's unless the density has a maximum there."], "structure": {"cell": {"a": 13.392, "b": 2.752, "c": 6.37, "beta": 116.17}, "sites": [["Cu", "2a", 0, 0, 0], ["Ag", "4i", 0.2232, 0, 0.1894], ["Zn", "4i", 0.0872, 0, 0.7185], ["Zn", "4i", 0.4002, 0, 0.6308]], "relaxed_in": "r²SCAN", "starting_structure": "a calculated one from the Alexandria database"}, "values": {"mean_charges_e": {"Cu": -0.12, "Ag": -0.19, "Zn": 0.13}, "mean_basin_volumes_Å3": {"Cu": 13.5, "Ag": 18.2, "Zn": 13.8}}, "ground_state": {"method": "r²SCAN", "program": "our DFT code", "energy_above_hull_meV_per_atom": 98, "magnetic_order": "none"}, "run_times": {"this_property": ["Our DFT code, r²SCAN single point with Bader charges (7 atoms, 864 k-points): 14 s on 16 vCPUs (Intel Xeon)."]}}